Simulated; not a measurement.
{"formula": "PdSe", "space_group": "P4_2/mbc", "property": "point defect", "of": {"defect": "F on Se's site", "site": ["Se", "8g", 0.4036, 0.9036, 0.25]}, "method": {"name": "DD-RSH-CAM supercell at one k-point, with the atoms held where r²SCAN left them after a search in PBEsol, and corrected for its size", "program": "VASP 6.6.1, with our DFT code for the band gap and the permittivities, and pydefect 0.10.1 for the correction", "known_error": "Seventeen donors' levels were 0.19 eV from measured ones on average, but the six deeper than 0.1 eV were 0.4 off and the worst 1.7."}, "notes": ["Only the nearest neighbours are listed, so longer bonds may be left out."], "caution": "Some of these results are doubtful; see the notes after them.", "values": {"host_band_gap_eV": 0.84, "stable_charges": [1, 0], "further_charges_may_be_stable": true, "transition_levels": [{"charges": "+1/0", "above_valence_band_eV": null, "below_conduction_band_eV": null}]}, "structure": {"cell": {"a": 11.688, "c": 7.057}, "sites": [["Pd", "8g", 0.1128, 0.6128, 0.25], ["Pd", "8h", 0.0448, 0.1303, 0], ["Pd", "8h", 0.2314, 0.3578, 0], ["Se", "8g", 0.4036, 0.9036, 0.25], ["Se", "16i", 0.1103, 0.823, 0.2245]], "relaxed_in": "r²SCAN", "starting_structure": "a measured one from the Crystallography Open Database"}, "ground_state": {"method": "r²SCAN", "program": "our DFT code", "energy_above_hull_meV_per_atom": 0, "magnetic_order": "none"}, "notes_on_the_results": {"notes": ["Those differ slightly, which adds to the error of any difference between the runs, and can by itself fail a check.", "Charges from +1 to −1 were calculated, in a supercell of 96 atoms whose images lie 13.7 Å apart. There, at one mean-value k-point, away from Γ, VASP relaxed eleven defect structures with PBEsol, and then, with r²SCAN, the best at each charge that the defect held. A relaxation stops, often at its first step in the second functional, once it is predicted to gain under 4 meV more in the first or 8 meV in the second, and that gain is counted. One that runs out of steps may have up to 50 meV left. The size correction (after Kumagai and Oba) uses a static permittivity of 20 to 21 by axis, from our DFT code's perturbation theory with r²SCAN. That functional gives this crystal a direct gap of only 0.50 eV, so the permittivity is a rough one, from a coarse k-mesh that avoids the points of high symmetry. Of two sites it is on the one that is lowest at a charge of +1, by 0.24 eV in PBEsol. Its other charges were started only there, and on another site its levels may differ.", "VASP then ran DD-RSH-CAM on two of the defect's structures and on the perfect cell, with the atoms held. Those are the states that were stable in r²SCAN or might become so, and the hybrid hasn't tested any other charge. The valence-band top is the perfect cell's highest level, moved by r²SCAN's step from its k-point to the true top, and the gap of 0.8 eV is DD-RSH-CAM's by our DFT code. DD-RSH-CAM's share of exact exchange falls from 100% at short range to 4% at long range, which is the inverse of the crystal's electronic permittivity, and is half way between at 0.4 Å. Where a band edge is made of d levels whose shell isn't full, DD-RSH-CAM's gap can be far too wide: by 1 to 3 eV in the monoxides from MnO to NiO (Liu et al., 2020, J. Phys.: Condens. Matter 32, 015502). In our tests it is 0.7 eV too wide in TiO₂, whose shell is empty, and in LiCoO₂, whose cobalt has no moment, it is 6.5 eV where HSE06 gives 4.2.", "A carrier is widely spread in the hybrid. In so small a cell its exchange with itself and the size correction then make its level too deep, so that isn't settled.", "As the Fermi level rises through the gap, the defect's charge goes from +1 to 0. (+1/0) isn't settled, and came out 0.71 eV above the valence-band top and 0.13 eV below the conduction-band bottom. No negative state was found to be stable in the gap.", "Counting from the valence-band top, the study from r²SCAN's energies, in HSE06's gap of 0.9 eV, has (+1/0) shallow, about 0.011 eV from the conduction-band bottom by a hydrogen-like model.", "At a charge of +1, it has 4 Pd at 2.29 to 2.42 Å, where Se had 4 Pd at 2.43 to 2.45 Å. At a charge of 0, with one unpaired electron and 35% of the atoms' spin on two Pd, it has 4 Pd at 2.29 to 2.43 Å, where Se had 4 Pd at 2.43 to 2.45 Å.", "At a charge of 0 a carrier has a wide orbital, which in so small a cell gains up to 0.07 eV too much by exchange with itself, so it may be bound that much less.", "At a charge of −1 the extra electrons spread widely from each of the search's usual starting structures that settled in PBEsol, whose conduction band lies too low. So four distorted starting structures were relaxed again at a k-point where that band lies 0.17 eV higher. None gave a settled structure with those electrons localised in the gap. A DX centre isn't ruled out.", "Another form of this crystal is 1 meV per atom lower, so this one may be unstable to a distortion that this supercell can't hold.", "The remaining notes are on the crystal's structure and ground state.", "In r²SCAN, a gap as narrow as this crystal's is often half the real one, or less."]}, "run_times": {"this_property": ["Our DFT code, r²SCAN DFPT permittivity and Born charges with their ground state (48 atoms, 54 k-points, further k-points of its own for the field's response): 10 min on 16 vCPUs (AMD EPYC).", "Our DFT code, RPA@r²SCAN dielectric matrix at one q-point with its ground state (48 atoms, 2 k-points, 4,021 empty bands, 100 eV screening cutoff): 12 min on 16 vCPUs (AMD EPYC).", "Our DFT code, DD-RSH-CAM single point, 2 runs (48 atoms, 4 k-points): 5.1 min each on 32 vCPUs (AMD EPYC).", "Our DFT code, DD-RSH-CAM's screened stand-in single point with band energies (48 atoms, 4 k-points, bands at 6 k-points): 12 min on 32 vCPUs (AMD EPYC).", "Our DFT code, r²SCAN single point (48 atoms, 12 k-points): 3.4 min on 4 vCPUs (AMD EPYC 7R43).", "Our DFT code, HSE06 single point with band energies (48 atoms, 4 k-points, bands at 6 k-points): 9.0 min on 32 vCPUs (AMD EPYC).", "Our DFT code, HSE06 single point (48 atoms, 4 k-points): 3.1 min on 32 vCPUs (AMD EPYC).", "Our DFT code, r²SCAN single point with band energies (48 atoms, 36 k-points, bands at 4 k-points): 2.7 min on 4 vCPUs (Intel Xeon Platinum 8259CL).", "Our DFT code, r²SCAN DFPT permittivity and Born charges with their ground state (48 atoms, 8 k-points): 33 min on 16 vCPUs (AMD EPYC).", "Our DFT code, r²SCAN DFPT Γ-point phonons with their ground state (48 atoms, 8 k-points): 13 min on one H100 GPU.", "pydefect, finite-size charge corrections, 11 runs: 2 to 3 s each on 4 vCPUs (AMD EPYC), summing to 24 s.", "Its runs, timed or not, include those on the perfect crystal, and the semilocal search for the defect's structures."]}}